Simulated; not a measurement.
{"formula": "CaRhSi2", "space_group": "Cmcm", "property": "relaxed structure and formation energy", "method": {"name": "r²SCAN", "program": "dft", "known_error": "On alloys and other crystals with few anions or none in our tests, it missed measured formation enthalpies by 0.05 eV per atom and volumes by 1.5% on average. Its competing phases and elements may have used any of our builds. Put on one zero, their energies agreed within 0.13 meV per atom in nine of ten, but about one magnetic run in fifty ended in another state."}, "notes": ["A learned potential took the relaxation's first steps, and DFT finished it. No distortion of lower symmetry was looked for, except any that an order of spins or orbitals brings, so the crystal may be unstable against one.", "The hull is built from a list of measured and predicted phases of these elements, in the same method. Most of those were relaxed by a learned potential and then loosely by DFT, which in a few left the potential's cell as it was.", "In our tests the cohesive energies of 22 transition metals missed by 0.4 eV per atom on average, and a compound carries its elements' errors in proportion.", "The states at the Fermi level are averaged over about 0.1 eV.", "A label such as Si1 counts that element's sites, in the structure's order.", "The formation energy is relative to fcc Ca, fcc Rh and diamond Si."], "caution": "Some of these results are doubtful; see the notes after them.", "structure": {"cell": {"a": 4.296, "b": 17.222, "c": 3.925}, "sites": [["Ca", "4c", 0, 0.1044, 0.25], ["Rh", "4c", 0, 0.3226, 0.25], ["Si", "4c", 0, 0.4604, 0.25], ["Si", "4c", 0, 0.7537, 0.25]], "relaxed_in": "r²SCAN", "before_relaxation": {"source": "a calculated one from the Open Quantum Materials Database", "space_group": "Cmcm", "cell": {"a": 4.296, "b": 17.41, "c": 3.94}, "sites": [["Ca", "4c", 0, 0.1042, 0.25], ["Rh", "4c", 0, 0.3232, 0.25], ["Si", "4c", 0, 0.4606, 0.25], ["Si", "4c", 0, 0.7537, 0.25]]}}, "values": {"formation_energy_eV_per_atom": -0.778, "energy_above_hull_meV_per_atom": 38, "cohesive_energy_eV_per_atom": 4.99, "band_gap_eV": 0.0, "states_at_fermi_level_per_eV_per_atom": 0.39, "unenhanced_sommerfeld_coefficient_mJ_per_K2_per_mol_of_atoms": 0.91, "density_g_per_cm3": 4.55, "volume_Å3_per_atom": 18.15, "magnetic_order": "none", "dimensions_of_bonding": 3, "is_polar": false, "nearest_neighbours_Å": {"Rh–Si": 2.36, "Ca–Si": 3.12}, "neighbours": {"Ca": "10 Si at 3.12 to 3.35 Å and 4 Rh at 3.17 Å", "Rh": "5 Si (2 at 2.36, 1 at 2.37 and 2 at 2.45 Å) and 4 Ca at 3.17 Å", "Si1": "1 Rh at 2.37 Å, 2 Si at 2.39 Å and 6 Ca (4 at 3.12 and 2 at 3.28 Å)", "Si2": "4 Rh (2 at 2.36 and 2 at 2.45 Å), 4 Si at 2.91 Å and 4 Ca (2 at 3.13 and 2 at 3.35 Å)"}, "shortest_distances_of_other_pairs_Å": {"Rh–Rh": 3.84, "Ca–Ca": 3.93}, "lowest_mixture_of_other_formulas": [{"formula": "CaRh2Si2", "space_group": "I4/mmm", "share_of_atoms": 0.625, "formation_energy_eV_per_atom": -1.046, "structure_is_from": "the Materials Project"}, {"formula": "CaSi2", "space_group": "R-3m", "share_of_atoms": 0.375, "formation_energy_eV_per_atom": -0.431, "structure_is_from": "the Materials Project"}], "energy_above_that_mixture_meV_per_atom": 37}, "notes_on_the_results": {"notes": ["In a separate calculation of its elastic constants at 0 K, a strain lowered the structure's energy, so it came out mechanically unstable. These values are for it undistorted.", "The crystal lies 38 meV per atom above another structure of this formula, one from Alexandria in space group P2_1/m. That structure has a formation energy of −0.817 eV per atom and 18.0 Å³ per atom, and is listed with 8 atoms in its primitive cell. On its own mesh of k-points, that structure's gap is zero in r²SCAN.", "The relaxed crystal is itself among the listed phases, one from OQMD.", "No lower state came from starting with parallel or opposed spins."]}, "run_times": {"relaxation_and_ground_state": ["The learned potential PET-MAD, first guess at the structure, which DFT may not use (8 atoms): 14 s on 4 vCPUs (AMD EPYC).", "r²SCAN single point, 11 runs: from 5 s (8 atoms, 240 k-points, light settings) to 33 s (16 atoms, 140 k-points, spin-polarised, light settings) on 4 vCPUs, summing to 2.8 min.", "r²SCAN single point (16 atoms, 144 k-points, spin-polarised, light settings): 3 s on one H100 GPU.", "r²SCAN single point (16 atoms, 120 k-points, spin-polarised, light settings): 10 s on 16 vCPUs (Intel Xeon).", "r²SCAN relaxation (8 atoms, 270 k-points, 5 steps): 63 s on 4 vCPUs (AMD EPYC 7R43).", "r²SCAN relaxation (8 atoms, 576 k-points, 5 steps): 3 s on one H100 GPU.", "r²SCAN single point with band energies (8 atoms, 320 k-points, bands at 254 k-points): 24 s on 4 vCPUs (Intel Xeon Platinum 8488C).", "Together these used 21 vCPU-minutes and 7 s of an H100."]}}